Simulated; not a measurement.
{"formula": "Li4TaNb3O12", "space_group": "R3", "property": "point defect", "of": {"defect": "Ta vacancy"}, "method": {"name": "HSE06 supercell at one k-point, with the atoms relaxed from where r²SCAN left them after a search in PBEsol, and corrected for its size, with r²SCAN's changes of energy in a larger supercell of 220 atoms", "program": "VASP 6.6.1, with our DFT code for the band gap and the permittivities, and pydefect 0.10.1 for the correction", "known_error": "This sort of defect wasn't checked systematically, but donors' levels deeper than 0.1 eV were 0.3 eV from measured ones on average, and anion vacancies' 0.5 eV; those tests had no larger supercell and no relaxation in the hybrid."}, "notes": ["Charges from +3 to −5 were calculated, in a supercell of 80 atoms whose images lie 10.3 Å apart. There, at one mean-value k-point, away from Γ, VASP relaxed 72 defect structures with PBEsol, and then, with r²SCAN, the best at each charge that the defect held. A relaxation stops, often at its first step in the second functional, once it is predicted to gain under 4 meV more in the first or 8 meV in the second, and that gain is counted. One that runs out of steps may have up to 50 meV left. The size correction (after Kumagai and Oba) uses a static permittivity of 26 to 41 by axis.", "Each charge's spin was chosen at a k-point that splits degenerate levels, and in PBEsol unless another came close there, so a higher one may be the true one. Only the nearest neighbours are listed, so longer bonds may be left out.", "In such a compound of Nb and Ta, HSE06's gap may be too wide as well as too narrow, and the levels' depths err with it.", "The remaining notes are on the crystal's structure and ground state.", "In a wide-gap oxide of Ti, V, Nb, Ta, Mo or W, the gap in r²SCAN is typically 0 to 15% below the measured edge of absorption, by our tests."], "caution": "Some of these results are doubtful; see the notes after them.", "values": {"host_band_gap_eV": 5.11, "stable_charges": null, "transition_levels": [{"charges": "+3/+2", "above_valence_band_eV": null, "below_conduction_band_eV": null}, {"charges": "+2/0", "above_valence_band_eV": null, "below_conduction_band_eV": null}, {"charges": "0/-5", "above_valence_band_eV": 2.47, "below_conduction_band_eV": 2.65}]}, "structure": {"cell": {"a": 5.137, "c": 27.725}, "sites": [["Li", "3a", 0, 0, 0], ["Li", "3a", 0, 0, 0.248], ["Li", "3a", 0, 0, 0.4984], ["Li", "3a", 0, 0, 0.7486], ["Ta", "3a", 0, 0, 0.3573], ["Nb", "3a", 0, 0, 0.1076], ["Nb", "3a", 0, 0, 0.6077], ["Nb", "3a", 0, 0, 0.8577], ["O", "9b", 0.0099, 0.3783, 0.4732], ["O", "9b", 0.0105, 0.6318, 0.723], ["O", "9b", 0.0101, 0.6316, 0.2232], ["O", "9b", 0.0108, 0.3799, 0.9732]], "relaxed_in": "r²SCAN", "starting_structure": "an ordered model of a disordered alloy, made by putting other elements into a structure from the Materials Project or the Crystallography Open Database and relaxing it with the learned potential PET-OMat"}, "ground_state": {"method": "r²SCAN", "program": "our DFT code", "energy_above_hull_meV_per_atom": 1, "magnetic_order": "none"}, "notes_on_the_results": {"notes": ["VASP then relaxed the perfect cell and nine of the defect's structures in HSE06, on the same lattice. The perfect cell's atoms moved by up to 0.02 Å, which gained 0.14 eV, and the defect's structures were given the same moves beforehand. The valence-band top is the perfect cell's highest level, moved by r²SCAN's step from its k-point to the true top. The gap of 5.11 eV is HSE06's by our DFT code on r²SCAN's structure, plus the 0.08 eV by which relaxing widened it at the cell's k-point. These values leave out spin–orbit coupling, which narrows the ground state's gap by 0.05 eV.", "The study in r²SCAN has these doubts. At a charge of +2, but for the move of the valence-band top to HSE06's, holes are bound hardly more deeply than in the perfect crystal, if at all, and may lie on the host. So that charge isn't counted. The closed shell at a charge of +1 came out unstable beside a stable open one, from whose structure it wasn't started. So a lower form or spin of it may have been missed, and its energy and levels aren't settled. With the Fermi level at the conduction-band bottom, Li on Ta's site and a distant vacancy of Li together may cost less, so there this vacancy may turn into such a pair. With the Fermi level at the valence-band top, Nb on Ta's site and a distant vacancy of Nb together cost 3.6 eV less, so there this vacancy may turn into such a pair. Whether a charge more positive than +1 is stable isn't known, since that turns on an energy that this method can't give. The hybrid started only from its structures, so a level beside a charge of +2 and +1 isn't settled here either.", "A hybrid can put a charge's structures and spins in another order than r²SCAN does, and tends to favour bonds between anions. So any other one that r²SCAN had relaxed was to be repeated too, if by r²SCAN's differences of energy it would come within 0.5 eV of being stable in HSE06, or within 0.8 eV where it has more such bonds than r²SCAN's choice. That added three relaxations, at a charge of +3, +2 and −1, but none of them changes the stable states. These states were compared only in the first supercell.", "With r²SCAN, VASP also relaxed the states that are stable or nearly so in a larger supercell, of 220 atoms whose images lie 13.6 Å apart, and corrected them likewise. That changed their energies by +0.22 eV at +3, +0.23 eV at +2, +0.03 eV at +1, −0.01 eV at 0, −0.02 eV at −1, −0.04 eV at −2, −0.03 eV at −3, +0.11 eV at −4 and +0.14 eV at −5. HSE06 wasn't run in that cell, and its energies at those charges are given the same changes. A still larger cell might move a level by up to as much again, either way.", "As the Fermi level rises through the gap, the defect's charge seems to go from +3 to +2, then 0, then −5. (+3/+2) isn't settled, and came out 0.99 eV above the valence-band top and 4.12 eV below the conduction-band bottom. (+2/0) isn't settled, and came out 1.30 eV above the valence-band top and 3.81 eV below the conduction-band bottom. It takes more than one electron at once (negative U), and there the charge +1 lies 0.50 eV higher. (0/−5) lies 2.47 eV above the valence-band top and 2.65 eV below the conduction-band bottom. It takes more than one electron at once (negative U), and there the charge −1 lies 0.07 eV higher, −2 lies 0.33 eV higher, −3 lies 0.84 eV higher and −4 lies 0.61 eV higher.", "Counting from the valence-band top, the study from r²SCAN's energies, in HSE06's gap of 5.03 eV on r²SCAN's structure, has (+2/0) at 1.39 eV; (0/−5) at 2.43 eV. Not all of that study's levels are settled.", "At a charge of −5, its 6 nearest O (at first 1.88 to 2.11 Å away) move about 0.2 Å outwards. At a charge of 0, with one unpaired electron and 96% of the atoms' spin on three O, one O atom nearby moves 1.8 Å, into the empty site, and then has 2 O at 1.34 Å. At a charge of +2, with one unpaired electron and 86% of the atoms' spin on two O, one O atom nearby moves 1.9 Å, and then has 1 O at 1.31 Å, while one other O atom moves 1.7 Å, and 4 atoms have between them formed 2 O–O bonds of 1.22 to 1.31 Å. At a charge of +3, with two unpaired electrons and 93% of the atoms' spin on four O, one O atom nearby moves 2.7 Å, into the empty site, and then has 1 O at 1.30 Å, while one other O atom moves 1.8 Å, and 6 atoms have between them formed 3 O–O bonds of 1.30 to 1.41 Å.", "At a charge of +1 it can rearrange, but the best such structure that was found misses being stable by 0.50 eV where it comes nearest: one O atom nearby moves 1.8 Å, into the empty site, and then has 2 O at 1.26 Å.", "The defect's own relaxation in HSE06 gained 0.88 eV at +3, 0.06 eV at +2, 0.08 eV at +1, 0.03 eV at 0, 0.03 eV at −1, 0.02 eV at −2, 0.02 eV at −3, 0.03 eV at −4 and 0.02 eV at −5.", "The following capture's numbers are only for information, and aren't settled, since one of its two states isn't counted as stable. At a charge of 0 the defect can capture an electron from the conduction-band bottom, which frees 2.57 eV. Its luminescence isn't settled, since with the atoms held the charge of −1 didn't stay on the defect, so these numbers are only for information. The atoms then move, and give 2.55 eV to phonons, so the emission peaks at 0.02 eV. Of that relaxation, 0.24 eV is the correction for the cell's size, mostly for the ions' polarisation beyond it. The motion and its forces are only those within the cell. By the forces that set off that motion, the phonons' mean energy is 14 meV, and so the Huang–Rhys factor is 184. That makes the band 0.44 eV wide at half its height in the cold, and 0.87 eV at 300 K. The two states' parabolas cross 0.00 eV up, which is the classical barrier to capture without light. Any error in HSE06's gap passes into these energies. This capture is at the level (0/−1), 2.54 eV above the valence-band top and 2.57 eV below the conduction-band bottom. That isn't among the levels above, since the state at a charge of −1 misses being stable by 0.07 eV where it comes nearest. In that state, with two unpaired electrons and 97% of the atoms' spin on two O, its 6 nearest O (at first 1.88 to 2.11 Å away) move by up to 0.3 Å outwards and 0.8 Å inwards, and two O have formed a bond of 1.20 Å.", "At a charge of +1 at least one starting structure didn't settle, or rearranged the whole cell, and is left out. At a charge of −3 or above, the vacancy's holes can bond the anions around it in many ways. So further starting structures brought those anions together, or moved one towards the empty site. The most promising new structures, if any, were also relaxed in r²SCAN, and count where it finds them clearly lower. A still lower one isn't ruled out. At a charge of −5 the correction for the cell's size is 1.9 eV. It takes the charge as a point, and hasn't been tested here at so high a charge, so what rests on that state is less sure than usual.", "Separate calculations, on this crystal or similar ones, suggest that, at a charge of −2, −3, −4 or −5, the vacancy may have a lower structure than this search found, in which an atom of another element has left its own site for the empty one. So a level may be off by some tenths of an eV. The values and notes are for the structures that were found, which may persist behind a barrier that wasn't calculated."]}, "run_times": {"this_property": ["Our DFT code, r²SCAN single point (20 atoms, 49 k-points): 5 s on 4 vCPUs (AMD EPYC 9R45).", "Our DFT code, HSE06 single point with band energies (20 atoms, 32 k-points, bands at 6 k-points): 65 s on 16 vCPUs (AMD EPYC).", "Our DFT code, r²SCAN single point with band energies (20 atoms, 108 k-points, bands at 4 k-points): 17 s on 4 vCPUs (AMD EPYC).", "Our DFT code, r²SCAN DFPT Γ-point phonons, permittivity and Born charges with their ground state (20 atoms, 49 k-points, further k-points of its own for the field's response): 37 s on 16 vCPUs (AMD EPYC).", "pydefect, finite-size charge corrections, 101 runs: 2 to 3 s each on 4 vCPUs, summing to 4.1 min.", "Its runs, timed or not, include those on the perfect crystal, and the semilocal search for the defect's structures."]}}